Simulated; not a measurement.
{"formula": "La5CoGe2", "space_group": "Pbam", "property": "magnetic ground state among collinear orders", "method": {"name": "r²SCAN", "program": "dft", "known_error": "On metals of V to Ni other than oxides and halides in our tests, it told rightly whether a magnet has a net moment or is an antiferromagnet in 82 of 96, made strong magnets' net moments 14% too large on average, and gave moments to 13 of 22 that have no magnetic order. Its competing phases and elements may have used any of our builds. Put on one zero, their energies agreed within 0.13 meV per atom in nine of ten, but about one magnetic run in fifty ended in another state."}, "notes": ["The moments are spins alone, and a site's is that within a sphere whose radius is about 0.4 of its atom's shortest bond.", "A label such as La1 counts that element's sites, in the structure's order.", "Moments that are too large can reverse the polarisation's sign, as they do in iron.", "r²SCAN puts the magnetic metals Cr, Fe and Co too low in energy beside many of their compounds, so one that has been made can seem unstable, most of all where that element is among its competing phases.", "In our tests r²SCAN made most magnetic metals' net moments too large, a few by over half. A weak moment can be several times too large, and even a large one may not be real."], "caution": "Some of these results are doubtful; see the notes after them.", "structure": {"cell": {"a": 8.142, "b": 11.961, "c": 4.685}, "sites": [["La", "2a", 0, 0, 0], ["La", "4g", 0.1217, 0.3057, 0], ["La", "4h", 0.1998, 0.5714, 0.5], ["Co", "2c", 0, 0.5, 0], ["Ge", "4h", 0.0884, 0.8306, 0.5]], "relaxed_in": "r²SCAN", "starting_structure": "a guess, made by putting other elements into a known structure and scaling its cell"}, "values": {"magnetic_order": "ferrimagnetic", "kind_of_order_is_decided_in_this_method": false, "net_moment_μB_per_formula_unit": 0.05, "magnetisation_T": 0.002, "site_moments_μB": {"La1": -0.06, "La3": 0.04, "Co": -0.23}, "spin_polarisation_at_fermi_level_percent": -13, "list_of_orders": [{"order": "parallel spins", "energy_meV_per_magnetic_atom": 0}, {"order": "spins opposed in half of the Co–Co pairs at 7.23 Å", "energy_meV_per_magnetic_atom": 0.7}, {"order": "spins opposed in all of the Co–Co pairs at 7.23 Å", "energy_meV_per_magnetic_atom": 2.7}, {"order": "no moments", "energy_meV_per_magnetic_atom": 4.8}]}, "ground_state": {"method": "r²SCAN", "program": "dft", "energy_above_hull_meV_per_atom": 8}, "notes_on_the_results": {"notes": ["By their coarse meshes of k-points, the list's energies can be several meV off.", "The polarisation is averaged over about 0.1 eV, and is negative since it favours the minority spin.", "The crystal lies 8 meV per atom above another structure of this formula, one from Alexandria in space group Pnma.", "The magnetic order is undecided, since the lowest states are too close to rank with confidence. The values are for one of them. The sites' moments are largely cancelled by an opposed spin that is spread over the other atoms and between them. DFT often gives a metal weak moments that the real one lacks, so this one's may not be real.", "This is the lowest state found from seven collinear starts. The list's distances and energies, per Co, are from rougher runs with fewer k-points, on the structure relaxed from parallel spins. With the full k-points, and relaxed only where that promised a gain, the best other state of short period whose large spins aren't parallel (spins opposed in all of the pairs at 7.23 Å) lies 2.8 meV per Co higher. An order that turns over less often, as with two layers up and two down, or unevenly, as with one spin in four, lies closer to parallel spins, at +2.2 meV per Co with the full k-points, but isn't counted as the best other state."]}}